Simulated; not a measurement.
{"formula": "Y3IrIn5", "space_group": "P-62m", "property": "electric field gradients and quadrupole couplings", "method": {"name": "r²SCAN", "program": "dft", "known_error": "These runs use's own PAW data, which differ from the ground state's."}, "notes": ["The gradients are for atoms at rest. Vzz is the tensor's principal value of largest size. A coupling is the size of eQVzz/h, for the isotope's tabulated quadrupole moment Q (Stone, IAEA, INDC(NDS)-0833, 2021). A site's number counts its element's sites in the structure's order.", "Spin–orbit coupling is left out, which can move the gradients at and beside Ir and In. In our tests it moved some heavy elements' by next to nothing, and Bi's in Bi₂Se₃ by over half.", "At Y, In1 and In2, a coarser mesh of k-points may change the gradient by up to a quarter, or by 0.04 × 10²¹ V/m² where it is small."], "caution": "Some of these results are doubtful; see the notes after them.", "structure": {"cell": {"a": 7.457, "c": 4.491}, "sites": [["Y", "3f", 0.391, 0, 0], ["Ir", "1a", 0, 0, 0], ["In", "2d", "1/3", "2/3", 0.5], ["In", "3g", 0.7627, 0, 0.5]], "relaxed_in": "r²SCAN", "starting_structure": "a calculated one from the Alexandria database"}, "values": {"sites": {"Y": {"Vzz_1e21_V_per_m2": 2.95, "asymmetry": 0.04}, "Ir": {"Vzz_1e21_V_per_m2": -0.5, "asymmetry": 0.0, "Vzz_axis": "along c", "isotope": "191Ir", "quadrupole_coupling_size_MHz": 9.87, "highest_NQR_line_MHz": 4.93}, "In1": {"Vzz_1e21_V_per_m2": -12.3, "asymmetry": 0.0, "isotope": "115In", "quadrupole_coupling_size_MHz": 230, "highest_NQR_line_MHz": 38.3}, "In2": {"Vzz_1e21_V_per_m2": -11.8, "asymmetry": 0.17, "isotope": "115In", "quadrupole_coupling_size_MHz": 219, "highest_NQR_line_MHz": 36.5}}}, "ground_state": {"method": "r²SCAN", "program": "dft", "energy_above_hull_meV_per_atom": 0, "magnetic_order": "none"}, "notes_on_the_results": {"notes": ["At Ir, a coarser mesh of k-points changes the gradient by 22%.", "By Löwdin's projections in the DFT code, Ir's d orbitals hold 8.14 electrons, and dxy + dx²−y² − (dxz + dyz)/2 − dz² is +0.11, with z along the axis of Vzz. These counts move charge from anions to cations, so they compare only between sites with like neighbours, and to about 0.03 electron. A positive imbalance makes Vzz more positive, but uneven p orbitals, which aren't counted, often outweigh it.", "The gradient at Ir is less sure than the known error says."]}, "run_times": {"this_property": ["r²SCAN single point with electric field gradients (9 atoms, 2,178 k-points): 66 s on 4 vCPUs (Intel Xeon).", "r²SCAN single point with electric field gradients on a coarser k-mesh as a check (9 atoms, 1,134 k-points): 64 s on 4 vCPUs (Intel Xeon).", "r²SCAN single point (9 atoms, 539 k-points): 26 s on 4 vCPUs (Intel Xeon).", "Together these used 10 vCPU-minutes."]}}